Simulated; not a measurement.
{"material": "amorphous Sb₂₄Ge₁₆Se₆₀", "family": "selector and phase-change alloys", "design": {"base": "Se", "second": "Ge", "second_percent": 16, "third": "Sb", "third_percent": 24, "fourth": null, "fourth_percent": 0}, "nominal_atomic_percent": {"Ge": 16.0, "Sb": 24.0, "Se": 60.0}, "method": "One cell of this glass, which learned potentials quenched from the melt and DFT then relaxed. One cell's values scatter about the glass's. The melts were cooled under a load, which was chosen to bring six trial glasses near their measured densities. So fast a quench leaves more disorder than a real glass has, and the composition may really crystallise or unmix. VASP then calculated the cells in r²SCAN+rVV10 at one k-point, without spin. A cell counts as relaxed if no force is over 0.15 eV/Å. A learned potential proposes how the ions follow a strain or a field, and directions in which it slides are pinned. That can leave one cell's modulus a fifth too high. The moduli are Voigt's averages, an upper bound. Neighbours are counted within 0.4 Å of the sum of their covalent radii but not across four-membered rings, and their means are over the atoms. The mean bond length averages each kind of bond's median. The formation energy is from the elements' crystals and molecules, whose runs had their own cutoff and k-meshes, with no correction. The electrons' responses are plain r²SCAN's. The spectrum is of independent electrons on a finer mesh, with the empty bands raised by HSE06's shift. Tauc's line is fitted where α is 100,000 to 400,000 per cm. The index is at 1550 nm, from that spectrum alone. The index leaves out the defects' absorption, below the Tauc gap or under 0.25 eV in r²SCAN. A nearly gapless cell's index can be a fifth from the others'.", "check_against_measurements": {"summary": "Against measurements on chalcogenide films and glasses, this method's mean error, and its root-mean-square error in a change, were: density 3% low and 4% (32 cases, and 1 with no value); Young's modulus 14% low and 20% (32 cases); index 7% high and 11% (18 cases); dielectric constant κ 4% high and 24% (8 cases, and 2 with no value); Tauc gap 22% low and 29% (27 cases). Over amorphous materials of all sorts, they were 1% high and 2% for 50 bond lengths, and 1% high and 13% for 53 coordination numbers. Between like materials the Tauc gap did no better than predicting no change. There were too few cases to judge dielectric constant κ. No formation energy or thermal conductivity was compared.", "properties": {"density": {"bar": "met", "least_change_taken_as_resolved": "10%"}, "Young's modulus": {"bar": "missed, with an error in a change of 20%, against a bar of 13% and 44% for predicting no change", "least_change_taken_as_resolved": "22%"}, "refractive index": {"bar": "missed, with an error in a change of 11%, against a bar of 3.5% and 22% for predicting no change", "least_change_taken_as_resolved": "13%"}, "mean bond length": {"bar": "missed, with an error in a change of 2.7% among films, against a bar of 2% and 22% for predicting no change", "least_change_taken_as_resolved": "4%"}, "mean coordination number": {"bar": "missed, with an error in a change of 13% (15% among films), against a bar of 10% and 69% for predicting no change", "least_change_taken_as_resolved": "17%"}}, "failed": {"Tauc gap, between like materials": "an error in a change of 29%, against a bar of 9% and 24% for predicting no change"}}, "atoms_in_the_cell": {"Ge": 16, "Sb": 24, "Se": 60}, "density_g_per_cm3": 4.849, "youngs_modulus_gpa": 17.562, "mean_coordination": 2.58, "mean_bond_length_angstrom": 2.533, "formation_energy_ev_per_atom": -0.192, "bulk_modulus_gpa": 14.534, "shear_modulus_gpa": 6.762, "failures": [], "structure_from_the_learned_potential": {"cubic_cell_side_angstrom": 14.45, "positions_angstrom": {"Ge": [[8.88, 11.231, 10.36], [6.663, 5.235, 9.6], [10.986, 1.63, 12.523], [4.391, 10.668, 1.608], [1.352, 5.464, 4.921], [4.563, 3.47, 4.153], [2.374, 2.902, 9.987], [1.406, 12.617, 1.812], [4.413, 2.93, 8.315], [0.055, 5.545, 14.405], [3.533, 1.87, 13.501], [9.356, 13.217, 13.231], [13.971, 0.781, 10.971], [11.059, 5.453, 13.631], [12.635, 12.285, 11.253], [5.064, 0.964, 5.851]], "Sb": [[11.995, 8.392, 4.149], [13.3, 12.222, 4.513], [10.813, 5.583, 2.907], [10.109, 12.529, 6.688], [10.264, 3.654, 5.0], [9.497, 6.841, 10.62], [4.637, 10.821, 5.23], [14.391, 0.898, 0.474], [13.368, 9.415, 0.789], [3.907, 5.085, 0.945], [0.495, 13.011, 7.898], [7.351, 1.452, 13.906], [7.686, 5.359, 0.32], [5.478, 11.429, 13.018], [0.755, 7.157, 7.819], [8.563, 0.529, 4.549], [13.688, 2.543, 5.435], [12.52, 3.791, 10.36], [1.462, 10.617, 11.112], [6.131, 8.186, 7.537], [12.089, 9.669, 9.092], [7.707, 8.279, 3.969], [5.351, 10.095, 10.355], [3.298, 6.357, 11.836]], "Se": [[0.286, 14.436, 2.911], [11.729, 13.374, 13.333], [12.353, 9.834, 11.665], [2.757, 8.507, 10.359], [13.983, 7.149, 1.828], [2.112, 2.277, 0.899], [8.221, 5.296, 2.87], [13.476, 2.715, 12.557], [1.271, 4.652, 7.139], [1.004, 13.147, 13.98], [12.385, 10.267, 5.957], [11.696, 1.752, 3.913], [2.0, 7.1, 13.936], [10.601, 12.758, 9.827], [1.309, 12.406, 5.545], [6.895, 12.134, 9.521], [4.664, 3.92, 13.082], [0.653, 7.701, 5.25], [11.464, 1.386, 10.052], [5.68, 6.98, 0.588], [12.145, 4.15, 6.736], [2.407, 1.046, 11.59], [14.424, 4.169, 3.512], [3.671, 12.818, 2.416], [8.722, 5.648, 8.432], [6.306, 3.044, 5.746], [1.365, 4.946, 10.846], [6.604, 10.668, 0.872], [5.108, 0.193, 14.088], [3.786, 9.176, 7.025], [9.816, 7.695, 5.394], [10.076, 4.189, 11.82], [6.499, 6.614, 5.489], [11.196, 9.893, 2.174], [8.526, 14.025, 0.85], [9.518, 7.171, 14.212], [4.746, 6.082, 8.534], [6.295, 2.951, 9.952], [9.031, 0.431, 7.08], [3.291, 10.292, 13.976], [0.58, 10.511, 2.603], [3.608, 5.67, 4.175], [3.082, 1.733, 4.729], [12.605, 13.739, 6.749], [3.571, 12.026, 10.435], [0.249, 2.158, 9.016], [4.536, 0.403, 8.039], [12.617, 7.147, 8.533], [0.457, 10.486, 8.638], [8.778, 10.954, 12.735], [6.198, 13.829, 4.528], [8.374, 0.341, 11.728], [7.192, 10.313, 5.653], [4.132, 9.087, 3.333], [11.364, 3.892, 0.93], [12.932, 6.494, 12.685], [5.511, 3.213, 2.019], [7.058, 6.641, 11.506], [9.878, 12.754, 4.097], [9.239, 9.214, 9.139]]}}, "structure_relaxed_by_dft": {"cubic_cell_side_angstrom": 14.457, "positions_angstrom": {"Ge": [[8.781, 11.256, 10.333], [6.666, 5.202, 9.626], [11.045, 1.627, 12.569], [4.36, 10.782, 1.504], [1.31, 5.495, 5.039], [4.565, 3.538, 4.351], [2.478, 2.842, 10.096], [1.396, 12.714, 1.885], [4.419, 2.885, 8.382], [0.206, 5.59, 14.372], [3.522, 1.925, 13.698], [9.337, 13.252, 13.203], [14.053, 0.683, 11.078], [11.205, 5.476, 13.603], [12.56, 12.27, 11.158], [5.048, 0.891, 5.969]], "Sb": [[12.013, 8.418, 4.041], [13.22, 12.249, 4.47], [10.894, 5.545, 2.893], [10.029, 12.534, 6.662], [10.268, 3.57, 4.96], [9.553, 6.773, 10.634], [4.639, 10.669, 5.123], [14.327, 1.086, 0.74], [13.52, 9.44, 0.729], [3.976, 5.231, 1.089], [0.443, 12.951, 7.857], [7.345, 1.531, 13.881], [7.757, 5.415, 0.091], [5.442, 11.566, 12.816], [0.467, 7.168, 7.926], [8.482, 0.531, 4.498], [13.702, 2.55, 5.515], [12.696, 3.705, 10.339], [1.421, 10.466, 11.092], [6.252, 8.056, 7.347], [11.938, 9.696, 9.028], [7.704, 8.084, 3.708], [5.291, 10.015, 10.269], [3.394, 6.409, 11.832]], "Se": [[0.346, 0.05, 3.102], [11.716, 13.39, 13.303], [12.264, 9.855, 11.617], [2.705, 8.408, 10.214], [14.128, 7.204, 1.814], [2.118, 2.388, 1.084], [8.317, 5.187, 2.664], [13.541, 2.675, 12.617], [1.111, 4.675, 7.268], [0.889, 13.368, 14.119], [12.184, 10.301, 5.881], [11.769, 1.706, 3.921], [2.094, 7.207, 13.899], [10.476, 12.801, 9.806], [1.228, 12.241, 5.528], [6.791, 12.125, 9.481], [4.645, 3.994, 13.266], [0.576, 7.737, 5.357], [11.562, 1.347, 10.093], [5.812, 7.047, 0.612], [12.07, 4.133, 6.755], [2.508, 1.019, 11.768], [14.432, 4.19, 3.586], [3.66, 12.875, 2.497], [8.739, 5.555, 8.474], [6.359, 2.933, 5.851], [1.482, 4.885, 10.955], [6.546, 10.85, 0.723], [5.138, 0.281, 14.306], [3.863, 8.948, 6.873], [9.813, 7.601, 5.201], [10.173, 4.218, 11.808], [6.613, 6.429, 5.324], [11.276, 9.898, 2.002], [8.634, 14.177, 0.816], [9.639, 7.2, 14.15], [4.812, 6.017, 8.431], [6.229, 2.955, 10.126], [9.045, 0.499, 7.02], [3.17, 10.658, 13.908], [0.596, 10.578, 2.627], [3.628, 5.749, 4.542], [3.089, 1.765, 4.867], [12.565, 13.719, 6.757], [3.494, 11.943, 10.364], [0.338, 2.088, 9.117], [4.489, 0.338, 8.168], [12.283, 7.172, 8.397], [0.438, 10.438, 8.601], [8.716, 10.977, 12.722], [6.186, 13.716, 4.675], [8.355, 0.378, 11.72], [7.19, 10.154, 5.425], [4.116, 9.063, 3.12], [11.534, 3.907, 0.893], [13.064, 6.563, 12.675], [5.483, 3.328, 2.201], [7.093, 6.658, 11.5], [9.835, 12.745, 4.08], [9.212, 9.232, 9.134]]}}, "run_times": ["melt and quench on a learned NEP in LAMMPS, and an anneal on PET-MAD-S 1.6, 6 runs (100 atoms): 738 to 1,038 s each on 4 vCPUs (AMD EPYC, Intel Xeon).", "r²SCAN+rVV10 relaxation in VASP, 6 runs (100 atoms): 638 to 4,307 s each on 16 vCPUs (AMD EPYC, Intel Xeon).", "r²SCAN response to a field in VASP, 4 runs (100 atoms): 2,073 to 2,987 s each on 16 vCPUs (AMD EPYC, Intel Xeon).", "r²SCAN+rVV10 force constants in VASP, 4 runs (100 atoms): 579 to 727 s each on 16 vCPUs (AMD EPYC).", "r²SCAN+rVV10 elastic constants in VASP, 6 runs (100 atoms): 868 to 1,397 s each on 16 vCPUs (AMD EPYC).", "HSE06 levels in VASP, 4 runs (100 atoms): 180 to 241 s each on 16 vCPUs (AMD EPYC).", "r²SCAN optical spectrum in VASP, 4 runs (100 atoms): 613 to 719 s each on 16 vCPUs (AMD EPYC)."]}